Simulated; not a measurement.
{"material": "amorphous Si₅₀La₄₀Y₁₀ oxynitride with 21% N", "family": "silicate, aluminate and oxynitride glasses", "design": {"Al": 0, "Mg": 0, "Sr": 0, "La": 40, "Y": 10, "Sc": 0, "Ta": 0, "Ti": 0, "nitrogen": 21}, "nominal_atomic_percent": {"Si": 19.35, "La": 15.48, "Y": 3.87, "O": 48.42, "N": 12.87}, "method": "A learned potential (a NEP fitted to r²SCAN) cooled 16 melts of about 400 atoms from 3783 K at 7 K/ps in LAMMPS. Anions were kept from pairing in the melts, and any percentage of N in the name is of the anions. The densities and neighbours are the potential's, at 300 K, over the 16 that stayed amorphous. The mean coordination counts the anions around a cation, which lie within 3.2 Å of La, 2.1 Å of Si and 3 Å of Y, or 0.1 Å more for nitrogen. The neighbours are counted in the same way. The rest are means over small cells, which the potential quenched faster. r²SCAN in the DFT code relaxed the atoms without spin, in a cell whose volume the potential had set, and HSE06 was run on the result. A gap lies between a cell's highest filled and lowest empty levels at Γ, so tail and defect states count. The formation energy is from the elements' crystals and O₂ and N₂ molecules, with no correction. The quench is many orders of magnitude faster than any real melt's, and the glass has no hydrogen or pores, so a deposited film may be denser or lighter. This composition may crystallise, unmix or lose nitrogen when it is really melted.", "check_against_measurements": {"summary": "This method's density was compared with 56 measurements on bulk silicate, aluminate and oxynitride glasses, of which 23 were new after the potential's last refit. It was 4% low on average and 11% low at worst, in the only glass with Ta, and a change between two glasses was off by 3.7% (root mean square). Only one glass had Ti, and every one with nitrogen also had Mg, Sr, Sc, Y or La. The number density is the same quantity over the known mean mass, so it has the same errors. No deposited film was compared, and nor was any gap, formation energy or coordination number.", "properties": {"density": {"bar": "met", "least_change_taken_as_resolved": "8%"}, "number density": {"bar": "met", "least_change_taken_as_resolved": "8%"}}}, "density_g_per_cm3": {"mean": 4.639, "standard_error": 0.014}, "atoms_per_nm3": {"mean": 69.95, "standard_error": 0.214}, "mean_coordination": {"mean": 5.583, "standard_error": 0.018}, "formation_energy_ev_per_atom": {"mean": -2.947, "standard_error": 0.019}, "r2scan_gap_ev": {"mean": 3.681, "standard_error": 0.094}, "hse06_gap_ev": {"mean": 4.756, "standard_error": 0.089}, "each_glass_density_g_per_cm3": [4.606, 4.568, 4.646, 4.621, 4.696, 4.554, 4.635, 4.7, 4.633, 4.688, 4.67, 4.536, 4.738, 4.64, 4.681, 4.614], "neighbours": {"La": {"O": {"number": 6.025, "distance_angstrom": 2.577}, "N": {"number": 1.29, "distance_angstrom": 2.717}}, "Si": {"O": {"number": 2.642, "distance_angstrom": 1.651}, "N": {"number": 1.359, "distance_angstrom": 1.715}}, "Y": {"O": {"number": 5.496, "distance_angstrom": 2.36}, "N": {"number": 1.065, "distance_angstrom": 2.518}}}, "small_cells": {"asked": 6, "relaxed": 6, "with_hse06": 6, "whose_relaxation_ended_early": 0, "with_crystalline_order": 0}, "run_times": ["a learned potential's quench at 7 K/ps in LAMMPS, 4 melts to a run, 4 runs (398 to 403 atoms): 3,228 to 4,548 s each on 4 vCPUs (AMD EPYC).", "a learned potential's quench of 6 small cells in LAMMPS (80 atoms): 207 s on 4 vCPUs (AMD EPYC).", "r²SCAN relaxation, 6 runs (78 to 80 atoms): 30 to 134 s each on 16 vCPUs (AMD EPYC, Intel Xeon).", "r²SCAN single point, 6 runs (78 to 80 atoms): 6 to 15 s each on 16 vCPUs (AMD EPYC, Intel Xeon).", "HSE06 single point, 6 runs (78 to 80 atoms): 16 to 39 s each on 16 vCPUs (AMD EPYC, Intel Xeon)."]}